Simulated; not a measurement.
{"formula": "Hf2Ga", "space_group": "I4/mcm", "property": "Bader charges", "method": {"name": "r²SCAN, with Bader's analysis of the density", "program": "our DFT code", "known_error": "In our tests on over 100 crystals, our DFT code's and VASP's mean charges of an element differed by 0.01 e in the median, and by about 0.3 e at most, in perchlorates, where our DFT code's match a calculation with all the electrons."}, "notes": ["A Bader charge is not an oxidation state: in a salt it's usually smaller, and in an alloy it also counts how the atoms share the space.", "Our own script averages the atoms' charges, and gives any maximum of the density on a bond between two like atoms of a non-metal or metalloid to those atoms.", "Electrons between the atoms, as in an electride, count as an atom's unless the density has a maximum there.", "The values leave out spin–orbit coupling."], "structure": {"cell": {"a": 6.681, "c": 5.263}, "sites": [["Hf", "8h", 0.1541, 0.6541, 0], ["Ga", "4a", 0, 0, 0.25]], "relaxed_in": "r²SCAN", "starting_structure": "a measured one from the Crystallography Open Database"}, "values": {"mean_charges_e": {"Hf": 0.77, "Ga": -1.55}, "mean_basin_volumes_Å3": {"Hf": 18.8, "Ga": 21.2}}, "ground_state": {"method": "r²SCAN", "program": "our DFT code", "energy_above_hull_meV_per_atom": 0, "magnetic_order": "none"}, "run_times": {"this_property": ["Our DFT code, r²SCAN single point with Bader charges (6 atoms, 768 k-points): 30 s on 4 vCPUs (AMD EPYC)."]}}